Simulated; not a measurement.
{"formula": "Ag3Ga3SiSe8", "space_group": "P-4", "property": "Seebeck coefficient against doping and temperature", "of": {"carriers": "electrons"}, "method": {"name": "Boltzmann equation at a constant relaxation time, on r²SCAN's bands with spin–orbit coupling and without rVV10", "program": "The DFT code and BoltzTraP2 26.3.1", "known_error": "In our only tests with gaps over 1 eV in r²SCAN, on three oxides and TiCoSb, whose gaps reach 2.2 eV, it fell short of all 14 measured coefficients, typically by a third. Our checks add no k-points between the lines that a note describes, so a value can occasionally be off by several times what they show, above all where many bands cross near an edge, as in a supercell."}, "notes": ["Each mass is that of one parabolic band with as many electrons and the same conductivity or Seebeck coefficient.", "The values without an axis are for grains of all orientations side by side.", "While one sign of carrier conducts, the coefficient depends on how the relaxation time changes with energy, and not on its length. The second set of values has scattering in proportion to the density of states, which in doped crystals missed measurements by more, nearly always falling short, and sometimes had the wrong sign.", "The highest power factor is sought among the dopings of 10¹⁷ to 10²¹ per cm³ that give the coefficient the carriers' own sign, and leave the Fermi level within 0.5 eV of the gap.", "Doping only moves the Fermi level in the static crystal's bands, which is crude at 10²¹ per cm³. Phonon drag and polarons are left out, and whether the crystal can be so doped or so heated isn't calculated.", "The remaining notes are on the crystal's structure and ground state.", "r²SCAN+rVV10 puts Cu's and Ag's filled d levels too high, so such a compound's gap is typically 0.6 to 1.1 eV too narrow, and can close."], "caution": "Some of these results are doubtful; see the notes after them.", "structure": {"cell": {"a": 5.967, "c": 10.415}, "sites": [["Ag", "1a", 0, 0, 0], ["Ag", "2g", 0, 0.5, 0.2648], ["Ga", "1c", 0.5, 0.5, 0], ["Ga", "2g", 0, 0.5, 0.7375], ["Si", "1b", 0, 0, 0.5], ["Se", "4h", 0.2226, 0.2548, 0.6032], ["Se", "4h", 0.2504, 0.7192, 0.8683]], "relaxed_in": "r²SCAN+rVV10", "starting_structure": "a guess, made by putting other elements into another crystal's structure, and relaxing or resizing it with learned potentials"}, "values": {"net_doping_per_cm3": [1e+18, 1e+19, 1e+20, 1e+21], "seebeck_coefficient_microvolt_per_K": {"300 K": [-264, -101, -27, null], "600 K": [-356, -173, -55, null], "900 K": [-413, -224, -82, null]}, "seebeck_coefficient_with_scattering_by_density_of_states_microvolt_per_K": {"300 K": [-216, -63, -4, null], "600 K": [-299, -119, -10, null], "900 K": [-350, -162, -21, null]}, "seebeck_coefficient_by_axis_microvolt_per_K": {"a": {"300 K": [-264, -102, -28, null], "600 K": [-357, -174, -57, null], "900 K": [-415, -226, -87, null]}, "c": {"300 K": [-263, -100, -25, null], "600 K": [-354, -170, -49, null], "900 K": [-409, -219, -71, null]}}, "conductivity_over_relaxation_time_1e18_per_ohm_m_s": {"300 K": [0.16, 1.5, 10, null], "600 K": [0.15, 1.4, 9.9, null], "900 K": [0.13, 1.3, 9.3, null]}, "conductivity_over_relaxation_time_by_axis_1e18_per_ohm_m_s": {"a": {"300 K": [0.17, 1.6, 11, null], "600 K": [0.16, 1.5, 11, null], "900 K": [0.14, 1.4, 10, null]}, "c": {"300 K": [0.14, 1.3, 8.3, null], "600 K": [0.12, 1.2, 7.9, null], "900 K": [0.11, 1.1, 7.3, null]}}, "undoped_seebeck_coefficient_microvolt_per_K": {"900 K": -667}, "undoped_seebeck_coefficient_with_scattering_by_density_of_states_microvolt_per_K": {"900 K": -780}, "undoped_seebeck_coefficient_by_axis_microvolt_per_K": {"a": {"900 K": -666}, "c": {"900 K": -670}}, "undoped_conductivity_over_relaxation_time_1e18_per_ohm_m_s": {"900 K": 0.00094}, "undoped_conductivity_over_relaxation_time_by_axis_1e18_per_ohm_m_s": {"a": {"900 K": 0.001}, "c": {"900 K": 0.00079}}, "undoped_carriers_of_each_sign_per_cm3": {"900 K": 6500000000000000.0}, "fermi_level_above_the_conduction_band_bottom_eV": {"300 K": [-0.01, 0.09, 0.37, null], "600 K": [-0.08, 0.06, 0.36, null], "900 K": [-0.18, 0.02, 0.33, null]}, "conductivity_mass_in_electron_masses": {"300 K": [0.17, 0.19, 0.27, null], "600 K": [0.19, 0.2, 0.28, null], "900 K": [0.21, 0.22, 0.3, null]}, "seebeck_mass_in_electron_masses": {"300 K": [0.16, 0.17, 0.2, null], "600 K": [0.17, 0.17, 0.2, null], "900 K": [0.18, 0.18, 0.21, null]}, "highest_power_factor_over_relaxation_time_1e10_W_per_m_K2_s": {"300 K": 1.6, "600 K": 4.3, "900 K": 7.4}, "doping_at_that_power_factor_per_cm3": {"300 K": 5e+18, "600 K": 2e+19, "900 K": 3e+19}, "seebeck_coefficient_at_that_power_factor_microvolt_per_K": {"300 K": -138, "600 K": -137, "900 K": -143}, "gap_of_these_bands_eV": 1.48}, "ground_state": {"method": "r²SCAN+rVV10", "program": "dft", "energy_above_hull_meV_per_atom": 3, "magnetic_order": "none"}, "notes_on_the_results": {"notes": ["The bands have a gap of 1.48 eV, against a gap of 1.53 eV without spin–orbit coupling.", "Within 0.3 eV of their bottom, the conduction bands have minima at Γ (one valley).", "The sums count the calculated bands' states within 1.2 eV of the band edges, with BoltzTraP2's limit on the Fermi function's argument (fd._FD_XMAX) set to 60. For the second set, our script finds the mean squared velocity at each energy in bins of 0.005 meV, on up to eight randomly shifted k-meshes.", "BoltzTraP2 interpolated the bands from 966 k-points that symmetry leaves distinct, and misses further points near the edges by about 1 meV. The crystal's lattice planes lie up to 10.4 Å apart, so each k-point near a band edge was put on a line of 16 across the zone, at right angles to those planes. As a check, the sums were repeated with lines of half as many, and with a Fourier series that is smoother from one line to the next, each time with other random shifts. That changes the given tables of Seebeck coefficients and conductivities by 1% or less, with a coefficient's size taken as at least 86 μV/K and at most 500.", "The undoped values hang on the gap, and the coefficient above all on the assumption that electrons and holes have the same relaxation time. At 900 K they hold only for a perfect crystal, since a real one's defects can outnumber so few carriers. At 300 and 600 K so few carriers cross the gap that they aren't given.", "A null Seebeck coefficient at one doping is where the Fermi level would lie over 0.5 eV beyond the gap, which wasn't calculated."]}, "run_times": {"this_property": ["r²SCAN single point, 2 runs (15 atoms): 15 s (36 k-points) and 30 s (100 k-points) on 4 vCPUs (AMD EPYC).", "r²SCAN single point with band energies (15 atoms, 36 k-points, bands at 49 k-points): 17 s on 16 vCPUs (AMD EPYC).", "r²SCAN single point with band energies, 2 runs (15 atoms, 36 k-points): 24 s (bands at 10 k-points) and 25 s (bands at 13 k-points) on 4 vCPUs (AMD EPYC).", "r²SCAN+SOC single point with band energies, 5 runs (15 atoms, 36 k-points): from 18 s (bands at 23 k-points) to 2.8 min (bands at 89 k-points) on 16 vCPUs, summing to 8.8 min.", "r²SCAN+SOC single point with band energies, 4 runs (15 atoms, 36 k-points): from 2.8 min to 4.6 min (both of those: bands at 166 k-points) on 16 vCPUs (Intel Xeon), summing to 15 min.", "BoltzTraP2, band interpolation and Boltzmann transport, 3 runs (15 atoms, 22 bands): from 21 s (563 irreducible k-points) to 33 s (966 irreducible k-points) on 4 vCPUs (AMD EPYC), summing to 83 s.", "BoltzTraP2, band interpolation and search for valleys (15 atoms, 22 bands, 307 irreducible k-points): 5 s on 4 vCPUs (Intel Xeon).", "Together these used 6.5 vCPU-hours."]}}